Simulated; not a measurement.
{"fragment": "SiHCl2", "formula": "SiHCl2", "covered_by": "Si*, 12 in the cell, or 7.6 a nm²", "face": "IrSi(011)", "about": "Part of a network of reactions for the thermal atomic layer deposition of IrSi on itself. The slab was cut from the crystal at rev-vdW-DF2's lattice (a = 5.556, b = 3.295, c = 6.265 Å), and is 7.4 Å thick, with its lowest 50% of atoms held and Si outermost. In rev-vdW-DF2 it had the lowest surface energy, by only 1 to 3%, of 38 endings of 9 low-index faces that aren't polar, each in its smallest cell, at chemical potentials midway between those of the film's equilibria with its two neighbouring solids. In rev-vdW-DF2's tests of this slab with Cl, CO and an adatom, a finer k-mesh than the energies' moved an energy of adsorption by up to 0.03 eV (1.6%), and more held layers by 0.07 eV (4.1%), where the percentages are of those energies' mean size.", "method": "Plane-wave PAW DFT in our DFT code. rev-vdW-DF2 made the structures and vibrations, from starts that learned potentials proposed, and r²SCAN+rVV10, optB88-vdW and RPBE are single points on those structures. optB88-vdW is close kin to rev-vdW-DF2, so their agreement shows little. RPBE has no dispersion, so it binds large fragments too weakly, to the slab and to each other. A star marks what is adsorbed. Energies are electronic, with no zero-point energy unless they say so. PET-MAD ran with D3 dispersion. The slab is Ir48Si48, with its lowest 48 atoms held, in a cell of 1.57 nm² by 25 Å, with a dipole correction. Its k-mesh is 2×2 shifted for structures and 2×2 shifted for energies, which are extrapolated from a Gaussian smearing of 0.2 eV. Each energy had a search for lower electronic states. rev-vdW-DF2's also tested for a magnet, and the other methods have spin only where it found one. In a bond or a structure the slab's atoms are marked (s) and the layer's (l), and z is from the slab's highest atom under the layer alone. Atoms count as bonded within 1.22 times the sum of their covalent radii plus 0.1 Å, and hollows of different stacking aren't told apart. Wavenumbers are with the slab held still, so by the reduced mass the stretch of a bond to one of its atoms is too low, by up to about half where that atom is much the lighter. The layer is held still too, so the stretch of a heavy atom's bond to one of its light atoms can be several times too low. The layer serves as the surface. Its atoms stay near their places in the lowest arrangement found in which all touch the slab, and none of the slab's moves by over about 1.8 Å. Each energy is taken against that layer alone. Whatever the equation names is added to the whole layer. Whether such a layer would form, or last at a process's temperature, isn't tested here.", "the_layer_alone_in_rev-vdW-DF2": {"copies_by_their_bonds": {"Si to 2 Ir and 1 Si": 8, "Si to 2 Ir": 4}, "contacts_of_bonding_length_between_copies": {"Si–Si": 12}}, "known_errors": ["Against 9 binding energies of H, O and small molecules on Ru, Rh and Ir, derived from measurements, the mean absolute error was 0.33 eV (29% of the mean size) in rev-vdW-DF2, 0.49 (43%) in r²SCAN+rVV10, 0.33 (29%) in optB88-vdW and 0.29 (25%) in RPBE. In rev-vdW-DF2, all of them were too strong. RPBE's error is mostly that of NH₃ and two alkanes, which it binds too weakly or not at all. In rev-vdW-DF2, 7 differences between them of over 0.2 eV (0.61 on average) were 25% off, and 100% had the right sign. So rev-vdW-DF2 missed our pass mark (0.2 eV and 25%, with differences under 50% off and 85% right in sign). Trends between faces are barely tested. No measured case had a halogen, a precursor or a large ligand, or was on Mo or a compound.", "That check is of clean faces. Among spectators only two values were checked, water's binding among O on Ru and CO's barrier to burning among O on Rh (with 0.44 of a layer, against the measured 0.5), and the mean absolute error was 0.18 eV (20% of the mean size) in rev-vdW-DF2, 0.33 (37%) in r²SCAN+rVV10, 0.18 (21%) in optB88-vdW and 0.27 (30%) in RPBE. These are too few for a pass.", "A lower arrangement may exist. A fragment that is no step's reactant has seldom had such a start.", "Of 161 random states and tops on covered faces, a search twice as long from another seed found one lower by over 0.1 eV for 29 (18%), by 1.12 eV at most, and only a higher one for 25. It found one for 1 of the 2 that had none.", "In 14 random cases with no spin in the narrower cells, VASP's r²SCAN+rVV10 gave the saddles' heights over their two ends within 0.008 eV of this program's on average (1.0% of their mean size), and 0.04 eV at worst."], "search": "The learned potential PET-MAD relaxed 112 starts, and then 64 changes to the lowest. Another learned potential relaxed the lowest again, with more starts. DFT relaxed 4 of the proposed structures.", "reaction": "2 HCl(g) + SiH4(g) → SiHCl2* + 2.5 H2(g)", "its_energy_eV": {"covered": {"rev-vdW-DF2": -2.49, "r²SCAN+rVV10": -2.67, "optB88-vdW": -2.61, "RPBE": -1.65, "range": "1.02 eV, 43% of their mean size (0.18 eV without RPBE)", "signs": "agree"}, "clean": {"rev-vdW-DF2": -3.3, "r²SCAN+rVV10": -3.62, "optB88-vdW": -3.23, "RPBE": -2.3}}, "rise_from_the_clean_face_eV": {"rev-vdW-DF2": 0.82, "r²SCAN+rVV10": 0.95, "optB88-vdW": 0.61, "RPBE": 0.65, "range": "0.34 eV, 45% of their mean size (0.34 eV without RPBE)", "signs": "agree"}, "in_rev-vdW-DF2": {"bonded": "Si to 1 Si", "bonded_on_the_clean_face": "Si to 2 Ir; H to 1 Ir; Cl to 1 Si", "bonds_to_the_slab_Å": {"Si2–Si(l)": [2.35]}, "own_bonds_Å": {"Cl1–Si2": 2.08, "Si2–H3": 1.49, "Si2–Cl4": 2.08}, "bader_charge_e": -0.16, "bader_charges_e": {"Cl1": -0.74, "Si2": 1.96, "H3": -0.62, "Cl4": -0.75}, "work_function_eV": {"the_layer_alone": 4.72, "with_it": 4.85}, "wavenumbers_cm-1": "29 36 47 98 116 184 296 472 511 685 732 2172", "structure_Å": "Cl1 0.00 0.00 4.36; Si2 1.15 1.19 3.10; H3 2.48 1.31 3.75; Cl4 0.27 3.08 3.11; Si(l) 0.94 0.18 0.99"}, "doubts": ["Some of these results are doubtful; see the notes after them."], "notes_on_the_results": {"doubts": ["SiHCl2* has a pose 1.02 eV lower in rev-vdW-DF2 that counts as broken, though its Cl–Si distance is only 2.89 Å, so its energy depends on where a bond is taken to end.", "In rev-vdW-DF2 2 of 4 starts of SiHCl2* didn't stay as they were. The lowest of those became SiHCl* + Cl*, 1.02 eV below the given state, which may be short-lived.", "In rev-vdW-DF2 4 of 5 starts of SiHCl2* on the clean face didn't stay as they were. The lowest of those became SiHCl* + Cl*, 0.48 eV below the given state, which may be short-lived."]}, "run_times": ["a search for a fragment's layers with the learned potential PET-MAD (132 atoms): 5,184 s on 16 vCPUs (AMD EPYC).", "anneals by molecular dynamics, and relaxations with a learned potential, and not DFT (108 atoms): 85 s on one shared H100.", "relaxations with a learned potential, and not DFT, 2 runs (108 to 112 atoms): 2 to 21 s each on one shared H100.", "rev-vdW-DF2 relaxation of a slab in our DFT code, 9 runs (108 to 112 atoms): 89 to 219 s each on 16 vCPUs (AMD EPYC).", "rev-vdW-DF2 single point on a slab in our DFT code, with a search for lower electronic states, 4 runs (108 to 112 atoms): 108 to 373 s each on 16 vCPUs (AMD EPYC, Intel Xeon).", "a search for a fragment's poses with the learned potential PET-MAD (112 atoms): 839 s on 16 vCPUs (Intel Xeon).", "r²SCAN+rVV10 single point on a slab in our DFT code, with a search for lower electronic states, 2 runs (108 to 112 atoms): 137 to 143 s each on 16 vCPUs (AMD EPYC).", "optB88-vdW single point on a slab in our DFT code, with a search for lower electronic states, 2 runs (108 to 112 atoms): 44 to 115 s each on 16 vCPUs (AMD EPYC, Intel Xeon).", "RPBE single point on a slab in our DFT code, with a search for lower electronic states, 2 runs (108 to 112 atoms): 56 to 85 s each on 16 vCPUs (AMD EPYC, Intel Xeon).", "rev-vdW-DF2 force constants of an adsorbate by finite differences in our DFT code (112 atoms): 536 s on 16 vCPUs (AMD EPYC)."]}